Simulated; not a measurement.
{"formula": "SrMoO4", "space_group": "C2/m", "property": "phonon spectrum", "method": {"name": "harmonic phonons by finite displacements in r²SCAN", "program": "Our DFT code for the forces and phonopy 4.13 for the interpolation, with our own scripts for the force constants and sums", "known_error": "In our tests of r²SCAN, 11 of 136 crystals with a measured structure had an imaginary mode, and in 7 crystals whose lowest mode was at 20i to 73i cm⁻¹, VASP's lay within 9 cm⁻¹ of it."}, "notes": ["The force constants are from frozen waves at 6 distinct wavevectors, on a superlattice that is at least 15 Å across.", "The LO–TO splitting is from Born charges and ε∞ found by perturbation theory in our DFT code with r²SCAN.", "The optical frequencies at Γ are without the shift of the longitudinal modes.", "The zone's boundary is listed only where a wave doubles the cell.", "The dispersion's lines are in the reciprocal axes of the conventional cell, and run from Γ up to the wave that doubles the primitive cell. A point with * is interpolated, which is least sure for the lowest branches, and can make a real mode imaginary. At ζ = 0 the longitudinal modes have their shift for that direction.", "A negative frequency is an imaginary one.", "Wavevectors q are in the reciprocal axes of the conventional cell.", "The remaining notes are on the crystal's structure and ground state.", "In a wide-gap oxide of Ti, V, Nb, Ta, Mo or W, the gap in r²SCAN is typically 0 to 15% below the measured edge of absorption, by our tests."], "caution": "Some of these results are doubtful; see the notes after them.", "structure": {"cell": {"a": 11.4, "b": 10.529, "c": 7.698, "beta": 99.73}, "sites": [["Sr", "4g", 0, 0.1948, 0], ["Sr", "4i", 0.2219, 0, 0.3614], ["Mo", "4h", 0, 0.2468, 0.5], ["Mo", "4i", 0.266, 0, 0.8927], ["O", "4i", 0.146, 0, 0.0224], ["O", "4i", 0.2045, 0, 0.6688], ["O", "8j", 0.0502, 0.1551, 0.3308], ["O", "8j", 0.1171, 0.3418, 0.6035], ["O", "8j", 0.1485, 0.3631, 0.055]], "relaxed_in": "r²SCAN", "starting_structure": "a guess, made by putting other elements into another crystal's structure, and relaxing or resizing it with learned potentials"}, "values": {"has_imaginary_modes": true, "most_imaginary_frequency_cm-1": -40, "most_imaginary_at": "q = (1, 0, 0)", "highest_frequency_cm-1": 978, "optical_frequencies_at_gamma_cm-1": [-21, 26, 32, 35, 36, 44, 47, 57, 58, 60, 81, 82, 89, 90, 96, 98, 99, 107, 112, 114, 120, 156, 162, 170, 173, 175, 178, 185, 195, 204, 209, 212, 213, 287, 291, 292, 294, 295, 302, 311, 322, 325, 330, 332, 338, 345, 348, 353, 355, 372, 376, 384, 387, 748, 766, 785, 812, 815, 837, 863, 884, 892, 901, 903, 906, 942, 945, 958, 959], "highest_longitudinal_frequency_at_gamma_cm-1": 978, "frequencies_at_zone_boundary_cm-1": {"q = (1, 0, 0)": [-40, 38, 42, 44, 50, 53, 56, 57, 73, 74, 78, 82, 83, 88, 102, 102, 112, 113, 123, 127, 132, 132, 135, 140, 146, 153, 156, 164, 165, 174, 176, 178, 195, 208, 212, 214, 297, 302, 304, 305, 305, 308, 314, 315, 315, 317, 323, 330, 339, 347, 357, 359, 369, 370, 376, 377, 752, 785, 790, 812, 816, 858, 863, 869, 881, 909, 928, 930, 942, 958, 959, 978], "q = (1, 0, 1/2)": [-38, -24, 38, 43, 47, 59, 68, 69, 70, 78, 85, 96, 105, 106, 113, 114, 117, 121, 123, 130, 131, 135, 137, 142, 146, 151, 153, 165, 172, 179, 180, 184, 193, 200, 209, 222, 295, 298, 302, 303, 304, 307, 315, 316, 322, 325, 336, 337, 340, 346, 348, 349, 354, 358, 374, 378, 756, 766, 794, 811, 842, 843, 862, 867, 888, 897, 929, 933, 941, 954, 967, 976], "q = (1/2, 1/2, 1/2)": [-18, 25, 37, 39, 41, 43, 46, 50, 61, 63, 71, 78, 88, 88, 93, 96, 115, 118, 123, 130, 133, 138, 139, 141, 155, 155, 162, 171, 174, 177, 180, 187, 198, 204, 212, 213, 292, 298, 301, 302, 304, 306, 312, 318, 320, 324, 328, 329, 345, 347, 350, 353, 356, 362, 383, 386, 762, 763, 804, 818, 824, 841, 866, 875, 878, 896, 927, 931, 947, 952, 965, 973], "q = (0, 0, 1/2)": [-15, 5, 25, 28, 33, 33, 42, 45, 50, 53, 58, 75, 75, 83, 85, 86, 89, 96, 100, 109, 142, 147, 149, 151, 154, 159, 164, 173, 173, 176, 186, 191, 201, 205, 206, 216, 289, 292, 296, 299, 301, 308, 315, 317, 318, 324, 328, 328, 347, 352, 352, 353, 355, 370, 380, 403, 764, 769, 794, 809, 826, 834, 871, 880, 884, 903, 912, 942, 945, 948, 962, 969], "q = (1/2, 1/2, 0)": [-6, 27, 28, 29, 40, 41, 45, 50, 51, 66, 67, 72, 78, 83, 84, 90, 102, 103, 108, 112, 130, 134, 135, 141, 149, 152, 155, 164, 173, 179, 183, 186, 206, 206, 212, 212, 290, 293, 298, 302, 302, 310, 312, 313, 316, 321, 333, 334, 345, 348, 355, 357, 373, 375, 378, 387, 760, 769, 787, 810, 833, 843, 863, 883, 888, 901, 904, 934, 948, 956, 961, 975]}, "dispersion_cm-1": {"(ζ, 0, 0)": {"ζ = 0": [-21, 0, 0, 0, 26, 32, 35, 36, 44, 47, 57, 59, 60, 81, 82, 89, 90, 96, 99, 99, 107, 112, 114, 121, 156, 170, 172, 175, 177, 185, 189, 195, 204, 210, 212, 227, 287, 291, 292, 294, 295, 304, 311, 322, 325, 330, 332, 341, 345, 348, 353, 357, 372, 376, 384, 393, 766, 770, 785, 815, 825, 837, 863, 885, 892, 901, 903, 942, 945, 947, 958, 975], "ζ = 1/2*": [-21, 21, 32, 37, 44, 49, 54, 62, 63, 66, 67, 74, 80, 85, 87, 88, 91, 101, 106, 110, 112, 121, 123, 125, 154, 164, 164, 169, 170, 181, 186, 189, 201, 210, 212, 220, 292, 296, 296, 297, 300, 309, 313, 316, 317, 326, 329, 336, 345, 346, 355, 358, 371, 372, 377, 388, 759, 781, 785, 815, 816, 851, 862, 878, 883, 904, 918, 936, 942, 955, 959, 976], "ζ = 1": [-40, 38, 42, 44, 50, 53, 56, 57, 73, 74, 78, 82, 83, 88, 102, 102, 112, 113, 123, 127, 132, 132, 135, 140, 146, 153, 156, 164, 165, 174, 176, 178, 195, 208, 212, 214, 297, 302, 304, 305, 305, 308, 314, 315, 315, 317, 323, 330, 339, 347, 357, 359, 369, 370, 376, 377, 752, 785, 790, 812, 816, 858, 863, 869, 881, 909, 928, 930, 942, 958, 959, 978]}, "(0, ζ, 0)": {"ζ = 0": [-21, 0, 0, 0, 26, 31, 35, 37, 44, 47, 57, 59, 60, 81, 82, 89, 90, 96, 98, 100, 112, 114, 114, 120, 156, 161, 170, 173, 177, 183, 195, 204, 209, 212, 213, 213, 287, 291, 292, 294, 295, 302, 311, 322, 327, 330, 332, 338, 345, 349, 353, 355, 372, 384, 387, 390, 748, 766, 785, 812, 832, 837, 863, 884, 892, 903, 906, 931, 945, 958, 959, 977], "ζ = 1/2*": [-18, 24, 33, 47, 48, 49, 50, 58, 63, 65, 72, 76, 79, 81, 83, 88, 90, 99, 101, 114, 118, 121, 127, 132, 147, 158, 160, 162, 173, 182, 188, 203, 203, 207, 212, 213, 292, 296, 297, 301, 302, 304, 308, 314, 323, 328, 328, 332, 343, 349, 356, 356, 373, 378, 380, 382, 749, 776, 787, 812, 829, 845, 863, 878, 884, 904, 919, 932, 944, 957, 959, 977], "ζ = 1": [-40, 38, 42, 44, 50, 53, 56, 57, 73, 74, 78, 82, 83, 88, 102, 102, 112, 113, 123, 127, 132, 132, 135, 140, 146, 153, 156, 164, 165, 174, 176, 178, 195, 208, 212, 214, 297, 302, 304, 305, 305, 308, 314, 315, 315, 317, 323, 330, 339, 347, 357, 359, 369, 370, 376, 377, 752, 785, 790, 812, 816, 858, 863, 869, 881, 909, 928, 930, 942, 958, 959, 978]}, "(0, 0, ζ)": {"ζ = 0": [-21, 0, 0, 0, 26, 32, 35, 36, 44, 47, 57, 59, 60, 82, 82, 89, 90, 96, 99, 107, 110, 112, 114, 124, 156, 162, 170, 175, 177, 179, 185, 195, 204, 212, 213, 235, 287, 291, 292, 294, 295, 302, 311, 322, 325, 330, 332, 340, 345, 348, 353, 357, 372, 376, 384, 403, 765, 766, 785, 815, 820, 837, 863, 891, 892, 901, 903, 942, 945, 949, 958, 969], "ζ = 1/4*": [-14, 16, 19, 28, 32, 34, 39, 45, 49, 50, 58, 63, 69, 78, 84, 85, 94, 95, 100, 106, 118, 126, 132, 137, 155, 161, 169, 174, 177, 177, 185, 194, 205, 209, 213, 223, 288, 292, 295, 295, 297, 305, 313, 320, 320, 327, 330, 336, 346, 349, 352, 355, 364, 376, 379, 403, 764, 768, 789, 812, 822, 836, 867, 884, 889, 902, 908, 942, 945, 948, 960, 969], "ζ = 1/2": [-15, 5, 25, 28, 33, 33, 42, 45, 50, 53, 58, 75, 75, 83, 85, 86, 89, 96, 100, 109, 142, 147, 149, 151, 154, 159, 164, 173, 173, 176, 186, 191, 201, 205, 206, 216, 289, 292, 296, 299, 301, 308, 315, 317, 318, 324, 328, 328, 347, 352, 352, 353, 355, 370, 380, 403, 764, 769, 794, 809, 826, 834, 871, 880, 884, 903, 912, 942, 945, 948, 962, 969]}}, "density_of_states": {"bin_width_cm-1": 50, "percent_of_modes": [7, 15, 11, 11, 5, 5, 15, 8, 0, 0, 0, 0, 0, 0, 0, 4, 4, 5, 5, 4], "percent_imaginary": 1.2}, "mean_frequency_cm-1": null, "zero_point_energy_meV_per_atom": null, "vibrational_entropy_J_per_K_mol_atoms": null, "isochoric_heat_capacity_J_per_K_mol_atoms": null}, "measured": ["Measured on SrMoO4 (I41/a): highest zone-centre phonon 886 cm⁻¹ (powder, FT-Raman).", "Measured on SrMoO4 (I41/a): highest zone-centre phonon 887 cm⁻¹ (powder, Raman)."], "ground_state": {"method": "r²SCAN", "program": "our DFT code", "energy_above_hull_meV_per_atom": 100, "magnetic_order": "none"}, "notes_on_the_results": {"notes": ["There are imaginary modes at 6 of the 6 wavevectors that were calculated. The lowest calculated mode is 40i cm⁻¹ at the zone-boundary point q = (1, 0, 0). It has 87% of its kinetic energy on O and 10% on Mo. O moves furthest. So the crystal would distort at 0 K, unless zero-point motion prevents it. Heat can make such a structure stable, which harmonic phonons can't show.", "The sums over the modes don't count as values, since they need every mode to be real. With every imaginary mode, which is 1.2% of all, taken as a real one of the same size, the sums over the zone give a mean frequency of 344 cm⁻¹, a zero-point energy of 63.9 meV per atom, and at 298 K an entropy of 27.2 and a heat capacity of 19.2 J/(K·mol of atoms). The lowest gap in the spectrum runs from 235 to 287 cm⁻¹.", "The remaining notes are on the crystal's structure and ground state.", "The crystal lies 100 meV per atom above another structure of this formula, one from the Materials Project in space group I4_1/a."]}, "run_times": {"this_property": ["Our DFT code, r²SCAN single point (24 atoms, 32 k-points): 23 s on 4 vCPUs (AMD EPYC).", "Our DFT code, r²SCAN single point, 176 runs: from 7 s (24 atoms, 32 k-points) to 32 s (48 atoms, 16 k-points) on 16 vCPUs (AMD EPYC), summing to 60 min.", "Our DFT code, r²SCAN DFPT permittivity and Born charges with their ground state (24 atoms, 24 k-points, further k-points of its own for the field's response): 13 s on 16 vCPUs (AMD EPYC).", "phonopy, phonon spectrum and thermal properties from given force constants (24 atoms): 17 s on 4 vCPUs (Intel Xeon).", "phonopy, phonon density of states from given force constants (24 atoms): 2 s on 4 vCPUs (Intel Xeon).", "phonopy, phonon dispersion from given force constants (24 atoms): 2 s on 4 vCPUs (Intel Xeon).", "Together these used 16 vCPU-hours."]}}